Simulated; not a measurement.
{"material": "amorphous SiO₂/largely crystalline HfO₂ with an oxide layer of Tc", "family": "dipole layers between amorphous silica and largely crystalline hafnia", "design": {"dopant": "Tc", "codopant": null, "share": 50}, "added_cations_1e14_per_cm2": {"Tc": 7.26}, "method": "Learned potentials made this structure. NEP89 quenched the two films, and PET-MAD relaxed them, and then, with every mass set to 25 u, melted the middle of the stack at 5000 K, held it at 3200 K for 4.5 ps, cooled it to 1400 K in 9 ps and then to 100 K, and relaxed it. r²SCAN at 500 eV (PAW, Γ point, dipole correction) then relaxed it for up to 12 steps, towards 0.12 eV/Å. Atoms tagged 0 stayed where the potentials put them, and those tagged 2 moved as one body. The undoped stacks' and crystalline oxides' values were calculated beforehand in the DFT code, with the same PAW files. A threshold shift is the vacuum step of a blank, which is the same stack with a layer of HfO₂, less this stack's. In trials with Tc alone, no chain of bonds joined the silica to the hafnia in 8 of 11 cells. The shift of such a cell is that of two separate faces with the oxide between them, and not of a bonded gate stack.", "check_against_measurements": "This method missed its check: for six elements, differences between mean shifts were 0.32 V off, where 0.25 was allowed and predicting no change gives 0.44. That supports a large change's direction, and not its size. The other quantities are unchecked. No measured shift was compared for Tc.", "limits": "There is no silicon channel, gate metal or fixed charge, and the layer was put at the interface by hand. The potentials have no explicit long-range electrostatics. PET-MAD's energies favour large dipoles more than r²SCAN's do, so it probably exaggerates differences between layers. The slab's free faces can set its gap. The melt's height is fixed by an assumed volume for each oxide, which the added thickness mostly repeats.", "note": "This is one small glass. Its step scatters from glass to glass by 0.6 to 1.2 V, depending on the layer, so only the mean of many is a prediction. A state's shares are as the DFT code divides it among the atoms, and another division would give other shares.", "zero_of_the_shifts": "The blank only adds HfO₂ to HfO₂, which should shift nothing, yet its vacuum step lies 0.26 ± 0.05 V from that of the stack with no layer, for an unknown cause. So the zero of these shifts is unsure by about that much, and those from the blank were mostly more negative than the measured ones.", "left_out_of_the_mean_because": "the gap was under 0.2 eV", "r2SCAN": {"vacuum_step_hafnia_less_silica_eV": -3.112, "slab_gap_eV": 0.014, "highest_filled_state_shares": {"O": 0.94, "Si": 0.03, "Hf": 0.0, "Tc": 0.02}, "lowest_empty_state_shares": {"O": 0.48, "Si": 0.0, "Hf": 0.03, "Tc": 0.48}, "threshold_shift_V": 1.254, "largest_force_left_eV_per_angstrom": 0.33, "dopants": {"Tc": {"effective_coordination_number": 3.93, "oxygen_bond_angstrom": 1.724, "share_of_its_oxygens_on_Si": 0.03, "share_of_its_oxygens_on_Hf": 0.41}}, "Si_O_Si_bridges": 47, "oxygens_on_one_Si": 2, "O_O_bonds": 0}, "structure_from_the_learned_potentials": {"cell_angstrom": [10.5, 10.5, 33.0], "elements": "O O Si O Si O O O O O Si Si O O O O O O O Si O O Si O O O O O Si O O O O Si O Si O Si O O Si O O O Si O O O Si O Si Si Si Si Si O O O O O O O O O Si Si Si Si O Si O Si Hf O O O Hf Hf O O O O O O Hf Hf O O O O O O O O O O O O O O O Hf Hf O O Hf Hf O O Hf Hf O O O Hf O O Hf Hf Hf O Hf O O O O O Hf O O Hf Hf O Hf O O O O Hf Hf O O Hf Hf O O O Tc O Tc O O O O O O O O O Tc O O Tc O O O O O O O O O O O O Tc Tc O Tc Tc", "tags": "000100110111100000111011001101010000010101100100101111111100111110000000112212212121222121111221222222112111122221221122112121122211211112121112111111111111111111111111111111111111", "positions_angstrom": [[3.497, 2.172, 6.531], [4.709, 10.22, 8.858], [0.591, 2.062, 8.892], [7.451, 2.629, 9.331], [2.102, 1.363, 6.541], [1.678, 7.81, 5.433], [0.669, 2.049, 10.498], [3.574, 3.668, 12.476], [9.574, 1.588, 8.549], [8.504, 0.657, 10.85], [6.953, 3.944, 10.195], [0.213, 5.552, 11.877], [5.504, 4.219, 10.919], [1.025, 2.388, 5.875], [9.637, 4.157, 6.624], [4.038, 8.484, 6.085], [7.383, 0.137, 8.5], [5.687, 0.768, 6.691], [4.974, 7.802, 10.834], [4.318, 4.909, 11.728], [0.077, 5.959, 10.318], [10.448, 8.305, 9.166], [4.643, 1.021, 9.855], [7.889, 5.168, 10.758], [1.365, 6.654, 7.813], [8.922, 6.267, 8.244], [8.482, 7.586, 10.568], [2.366, 7.925, 10.074], [2.509, 8.99, 6.191], [2.172, 8.301, 14.684], [2.26, 10.498, 5.666], [3.396, 1.53, 10.759], [4.19, 7.248, 8.461], [8.236, 1.189, 9.368], [9.948, 6.637, 5.898], [6.011, 10.142, 7.832], [7.526, 5.428, 6.204], [3.775, 7.121, 9.995], [5.747, 3.474, 6.605], [5.335, 9.119, 12.975], [4.978, 2.168, 7.145], [9.365, 6.101, 12.621], [0.498, 4.017, 12.15], [4.911, 2.234, 8.788], [9.001, 5.64, 6.752], [6.958, 7.109, 12.598], [5.216, 6.1, 6.565], [1.629, 1.094, 8.089], [0.482, 2.396, 12.076], [0.963, 3.523, 8.252], [5.431, 7.584, 12.376], [9.56, 6.998, 9.521], [5.651, 0.206, 12.6], [3.338, 2.05, 12.322], [8.087, 6.46, 11.673], [3.431, 5.643, 10.562], [4.631, 6.178, 12.783], [1.809, 1.818, 12.822], [6.573, 4.87, 8.658], [2.074, 9.091, 7.743], [7.126, 0.687, 13.114], [5.702, 0.534, 10.997], [9.646, 1.824, 12.788], [4.412, 1.14, 13.159], [8.138, 1.597, 12.151], [6.244, 4.941, 7.051], [4.938, 7.596, 7.093], [1.471, 7.997, 8.739], [6.199, 8.6, 7.365], [1.042, 6.544, 6.214], [1.518, 5.007, 5.93], [0.704, 3.779, 6.65], [9.843, 9.604, 23.417], [2.804, 4.96, 21.862], [6.325, 6.526, 25.752], [9.825, 4.003, 25.562], [6.406, 3.742, 23.468], [8.075, 5.41, 26.044], [8.07, 9.29, 27.498], [2.006, 4.725, 16.072], [6.325, 4.001, 25.56], [7.252, 0.8, 19.236], [2.824, 6.525, 25.754], [4.384, 1.589, 20.036], [4.574, 5.411, 26.044], [1.073, 0.163, 26.03], [8.078, 6.851, 27.564], [4.551, 10.155, 23.855], [9.824, 1.282, 25.744], [5.952, 6.381, 17.841], [7.958, 5.274, 23.952], [8.088, 0.009, 23.957], [4.536, 5.096, 23.891], [4.572, 9.29, 27.502], [4.574, 6.85, 27.567], [1.188, 5.152, 23.918], [6.322, 9.254, 25.548], [4.573, 4.037, 27.513], [9.825, 6.528, 25.742], [4.572, 1.595, 27.559], [9.825, 9.256, 25.546], [6.325, 8.0, 27.135], [4.56, 6.116, 22.106], [5.995, 7.482, 22.609], [2.824, 9.251, 25.548], [7.881, 6.443, 22.128], [9.717, 3.94, 23.458], [7.462, 2.971, 11.728], [4.729, 2.59, 23.17], [1.073, 5.411, 26.043], [9.825, 7.998, 27.129], [1.075, 4.037, 27.515], [1.074, 1.594, 27.561], [0.811, 2.698, 23.303], [2.824, 8.0, 27.135], [2.823, 1.277, 25.743], [3.104, 7.385, 22.676], [4.465, 0.955, 21.905], [9.824, 2.744, 27.142], [6.324, 2.743, 27.14], [6.368, 8.79, 18.216], [9.8, 6.626, 19.046], [8.073, 4.036, 27.516], [4.121, 9.375, 19.227], [2.822, 4.001, 25.559], [7.748, 0.182, 16.635], [8.402, 8.261, 22.833], [4.572, 0.161, 26.028], [1.069, 6.849, 27.564], [6.324, 1.278, 25.746], [3.326, 0.828, 18.636], [1.226, 6.383, 22.145], [8.074, 1.594, 27.563], [2.636, 9.204, 23.4], [1.125, 10.457, 23.995], [7.62, 3.053, 17.489], [0.723, 8.153, 22.978], [1.073, 9.289, 27.501], [2.739, 3.693, 23.419], [8.074, 0.164, 26.029], [8.623, 7.169, 17.322], [10.297, 7.012, 15.024], [6.51, 9.338, 23.326], [2.824, 2.743, 27.138], [3.204, 4.856, 18.546], [0.838, 7.359, 17.426], [6.317, 4.979, 21.861], [9.302, 3.238, 17.468], [1.388, 6.428, 12.647], [6.644, 0.05, 17.877], [9.785, 4.729, 18.406], [4.503, 6.827, 20.097], [6.162, 10.453, 21.796], [2.611, 2.242, 21.887], [0.828, 6.726, 20.261], [8.263, 6.716, 20.225], [1.951, 9.952, 17.787], [7.398, 5.31, 15.66], [10.474, 3.08, 20.876], [4.711, 7.806, 18.662], [4.691, 4.205, 16.322], [6.546, 7.893, 15.516], [0.484, 9.034, 17.54], [8.113, 2.837, 23.099], [10.007, 1.856, 18.152], [9.818, 3.359, 15.88], [2.95, 10.172, 21.761], [0.032, 8.962, 13.107], [10.202, 9.594, 16.176], [10.306, 0.498, 21.86], [9.927, 9.002, 18.914], [3.615, 7.497, 17.458], [9.786, 5.514, 22.186], [2.814, 2.297, 17.397], [1.574, 1.178, 19.856], [7.123, 6.697, 16.54], [0.914, 1.777, 21.366], [5.068, 0.683, 17.418], [3.187, 4.047, 17.059], [0.819, 7.696, 13.875]]}, "structure_after_r2SCAN": {"cell_angstrom": [10.5, 10.5, 33.0], "elements": "O O Si O Si O O O O O Si Si O O O O O O O Si O O Si O O O O O Si O O O O Si O Si O Si O O Si O O O Si O O O Si O Si Si Si Si Si O O O O O O O O O Si Si Si Si O Si O Si Hf O O O Hf Hf O O O O O O Hf Hf O O O O O O O O O O O O O O O Hf Hf O O Hf Hf O O Hf Hf O O O Hf O O Hf Hf Hf O Hf O O O O O Hf O O Hf Hf O Hf O O O O Hf Hf O O Hf Hf O O O Tc O Tc O O O O O O O O O Tc O O Tc O O O O O O O O O O O O Tc Tc O Tc Tc", "tags": "000100110111100000111011001101010000010101100100101111111100111110000000112212212121222121111221222222112111122221221122112121122211211112121112111111111111111111111111111111111111", "positions_angstrom": [[3.497, 2.172, 6.531], [4.709, 10.22, 8.858], [0.591, 2.062, 8.892], [7.46, 2.627, 9.564], [2.102, 1.363, 6.541], [1.678, 7.81, 5.433], [0.705, 2.019, 10.495], [3.624, 3.604, 12.486], [9.574, 1.588, 8.549], [8.524, 0.632, 10.846], [6.881, 4.056, 10.034], [0.223, 5.467, 11.897], [5.558, 4.099, 10.962], [1.025, 2.388, 5.875], [9.637, 4.157, 6.624], [4.038, 8.484, 6.085], [7.383, 0.137, 8.5], [5.687, 0.768, 6.691], [4.99, 7.718, 10.821], [4.342, 4.836, 11.719], [0.077, 5.907, 10.339], [10.448, 8.305, 9.166], [4.68, 1.008, 9.862], [7.911, 4.975, 10.892], [1.365, 6.654, 7.813], [8.922, 6.267, 8.244], [8.456, 7.449, 10.566], [2.359, 7.856, 10.085], [2.509, 8.99, 6.191], [2.732, 8.402, 14.079], [2.26, 10.498, 5.666], [3.442, 1.495, 10.776], [4.19, 7.248, 8.461], [8.236, 1.189, 9.368], [9.948, 6.637, 5.898], [6.011, 10.142, 7.832], [7.526, 5.428, 6.204], [3.773, 7.066, 9.982], [5.747, 3.474, 6.605], [5.327, 9.021, 12.959], [4.978, 2.168, 7.145], [9.41, 6.069, 12.66], [0.448, 3.92, 12.198], [4.911, 2.234, 8.788], [9.001, 5.64, 6.752], [6.96, 7.007, 12.599], [5.216, 6.1, 6.565], [1.629, 1.094, 8.089], [0.554, 2.299, 12.084], [0.963, 3.523, 8.252], [5.441, 7.496, 12.36], [9.592, 6.969, 9.526], [5.688, 0.089, 12.581], [3.409, 1.987, 12.339], [8.116, 6.354, 11.715], [3.502, 5.553, 10.508], [4.634, 6.099, 12.765], [1.887, 1.757, 12.838], [6.573, 4.87, 8.658], [2.074, 9.091, 7.743], [7.204, 0.382, 13.131], [5.748, 0.493, 10.996], [9.803, 1.573, 12.816], [4.496, 1.072, 13.163], [8.259, 1.362, 12.292], [6.244, 4.941, 7.051], [4.938, 7.596, 7.093], [1.471, 7.997, 8.739], [6.199, 8.6, 7.365], [1.042, 6.544, 6.214], [1.518, 5.007, 5.93], [0.704, 3.779, 6.65], [11.269, 10.855, 23.47], [4.232, 6.222, 21.909], [7.751, 7.766, 25.822], [11.251, 5.243, 25.632], [7.828, 5.02, 23.53], [9.5, 6.65, 26.114], [9.496, 10.53, 27.568], [2.906, 5.707, 16.31], [7.75, 5.241, 25.63], [8.643, 1.62, 19.215], [4.25, 7.765, 25.823], [5.82, 2.744, 20.089], [6.0, 6.651, 26.114], [2.499, 1.403, 26.1], [9.503, 8.091, 27.634], [5.973, 11.412, 23.931], [11.249, 2.522, 25.814], [7.205, 7.468, 17.863], [9.39, 6.542, 24.02], [9.52, 1.249, 24.033], [5.954, 6.357, 23.942], [5.998, 10.531, 27.572], [6.0, 8.09, 27.637], [2.61, 6.399, 23.977], [7.747, 10.494, 25.618], [5.998, 5.277, 27.583], [11.25, 7.768, 25.812], [5.998, 2.835, 27.628], [11.25, 10.497, 25.616], [7.751, 9.24, 27.204], [5.992, 7.398, 22.12], [7.421, 8.737, 22.673], [4.25, 10.491, 25.618], [9.308, 7.704, 22.176], [11.135, 5.204, 23.532], [7.518, 2.77, 12.326], [6.171, 3.85, 23.242], [2.499, 6.651, 26.113], [11.25, 9.238, 27.199], [2.501, 5.277, 27.585], [2.499, 2.834, 27.63], [2.218, 3.948, 23.306], [4.25, 9.24, 27.205], [4.249, 2.518, 25.812], [4.524, 8.633, 22.722], [5.888, 2.195, 21.994], [11.25, 3.984, 27.212], [7.749, 3.984, 27.21], [7.636, 9.883, 17.794], [11.206, 7.808, 19.066], [9.498, 5.277, 27.586], [5.599, 10.557, 19.176], [4.248, 5.241, 25.629], [9.118, 1.447, 16.542], [9.823, 9.518, 22.88], [5.998, 1.402, 26.098], [2.495, 8.09, 27.634], [7.749, 2.518, 25.816], [4.752, 1.978, 18.717], [2.646, 7.642, 22.18], [9.499, 2.835, 27.632], [4.058, 10.44, 23.47], [2.549, 11.704, 24.065], [9.049, 4.057, 17.997], [2.15, 9.4, 23.045], [2.498, 10.53, 27.57], [4.193, 4.975, 23.464], [9.499, 1.404, 26.099], [9.883, 8.192, 17.401], [10.772, 7.552, 14.978], [7.944, 10.586, 23.391], [4.25, 3.984, 27.208], [4.307, 6.045, 18.649], [2.13, 8.523, 17.348], [7.75, 6.248, 21.927], [10.683, 4.342, 17.655], [1.469, 6.295, 12.618], [8.008, 1.164, 17.75], [11.196, 5.886, 18.491], [5.97, 8.071, 20.124], [7.592, 11.711, 21.882], [4.065, 3.508, 21.962], [2.216, 7.987, 20.303], [9.695, 7.943, 20.276], [3.305, 11.09, 17.853], [8.667, 6.022, 16.029], [11.92, 4.294, 20.87], [6.077, 8.936, 18.583], [5.654, 5.656, 16.273], [7.963, 8.559, 15.308], [1.835, 10.214, 17.495], [9.533, 4.102, 23.194], [11.582, 3.022, 18.225], [10.898, 4.423, 15.999], [4.367, 11.418, 21.842], [0.472, 9.01, 12.662], [11.656, 10.799, 16.092], [11.711, 1.757, 21.92], [11.213, 10.179, 18.816], [4.834, 8.636, 17.543], [11.21, 6.752, 22.244], [4.215, 3.46, 17.498], [3.04, 2.368, 19.974], [8.464, 7.585, 16.57], [2.352, 3.021, 21.442], [6.487, 1.959, 17.418], [4.281, 5.241, 17.162], [1.219, 7.839, 13.6]]}, "run_times": ["melt and quench of 2 cells with the learned potential PET-MAD, 64 runs (180 atoms): 2,883 to 8,793 s each on 4 vCPUs (AMD EPYC, Intel Xeon).", "r²SCAN relaxation, 114 runs (180 atoms): 167 to 1,161 s each on 16 vCPUs (AMD EPYC, Intel Xeon).", "HSE06 single point, 4 runs (180 atoms): 916 to 1,909 s each on 16 vCPUs (AMD EPYC, Intel Xeon).", "r²SCAN relaxation (180 atoms): 895 s on 16 vCPUs (AMD EPYC)."]}